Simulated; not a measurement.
{"reaction": "[SiO(OH)₃]⁻ + C₆H₈O₇ ⇌ [Si(C₆H₆O₇)(OH)₃]⁻ + H₂O", "what": "Exchange of hydroxide, oxide or water for C₆H₈O₇, to give Si(IV) with 1 × citrate, at a net charge of −1", "ligand": {"name": "citrate", "as_a_neutral_molecule": "C₆H₈O₇", "SMILES_without_its_movable_protons,_and_with_its_donors_numbered": "[O-:1]C(CC([O-:4])=[O:5])(CC([O-:6])=[O:7])C([O-:2])=[O:3]"}, "about": "An equilibrium in water at 25 °C and infinite dilution, of the sort that decides what wet etches, cleans and polishes dissolve and keep in solution. A complex here has one central atom, and is given in its lowest form found, with whatever number of bound waters that has. Ions and ligands are crossed to fill series, so many of these species would really precipitate, polymerise or react further, or form too slowly to be seen, and none of that is considered.", "series": ["Exchange of hydroxide, oxide or water for C₆H₈O₇, to give M(IV) with 1 × citrate, at a net charge of −1", "Exchange of hydroxide, oxide or water for L, with a charge of 0, to give Si(IV) with 1 × L, at a net charge of −1", "Exchange of hydroxide, oxide or water for C₆H₈O₇, to give Si(IV) with n × citrate, at a net charge of −1", "Exchange of hydroxide, oxide or water for C₆H₈O₇, to give Si(IV) with 1 × citrate, at a net charge of q"], "method": {"solvent": "There are two models of the water, both inside a continuum. The fuller one gives each solute 12 explicit outer waters, beyond any that are bound to its centre. The other has no outer waters. The continuum has no hydrogen bonds, and hydrates small or highly charged ions too weakly, so without outer waters a reaction that neutralises charge is often too favourable by many powers of ten.", "structures": "The learned potential OrbMol-v2, with a cheap continuum and corrections from DFT, searched the number of bound waters, the donors, the protons' places, the shape and the conformation. The lowest forms were then relaxed in B3LYP-D4 by PySCF, in C-PCM water with SMD's radii, with def2-SVP on H to F, def2-TZVP on heavier atoms (less the main groups' f functions), and diffuse functions on N, chalcogens and halogens. They were ranked by their free energy in ωB97M-V, the main method, less 8 kJ/mol for each bound water, which is our estimate of its gain from outer waters. The lowest was given outer waters, as were any close second and any likely form with one or two more bound waters, which may last only among outer ones. The lowest of those was then taken, by that method and the potential's vibrations, or by DFT's own where those were in doubt. It's used in every method. The model with no outer waters uses the form from which that cluster was begun, which needn't be its own lowest. Except under its clusters, a species is described below as it is with no outer waters.", "outer_waters": "The learned potential searched about 250 arrangements of the outer waters on that form, and B3LYP-D4 relaxed the whole of the likeliest cluster in which the solute keeps its protons and ligands. Its vibrations are from one-sided differences of DFT's forces, less the potential's estimate of their anharmonic error. A solute X has the chemical potential of X(H₂O)₁₂, less that of (H₂O)₁₂ at a twelfth of the liquid's concentration. One minimum so stands for the liquid's many arrangements. Bound waters may come off as it relaxes, which leaves more than 12 outer ones, and those further ones are subtracted at water's own chemical potential. The solute's conformation isn't searched again among the waters, so it may keep an inner hydrogen bond that they would really open. A free ligand, or an ion with only water's ligands, usually has the mean of two or three independent searches. Any CCSD(T) value with outer waters is ωB97M-V's, plus what CCSD(T) changes in the reaction without them, in which each proton is for this counted as H₃O⁺ less H₂O. There is none if a species has another form among the waters.", "free_energies": "All methods share the terms for nuclear motion: a rigid rotor with B3LYP-D4's unscaled harmonic vibrations, from differences of its forces, with Grimme's free-rotor entropy for modes under about 100 cm⁻¹. Small imaginary wavenumbers, which waters' nearly free turns often give, count as real. The terms include the spin's multiplicity and the symmetry number, which for a complex and its clusters is that of its donors on the nearest ideal polyhedron, halved if it's chiral and its ligand isn't. A linear complex has the whole molecule's, if that is larger. Other forms, conformers and orbital degeneracy aren't counted. Solutes are at 1 mol/L, and water is the pure liquid.", "open_forms": "Where one of the free ligand's lowest forms was closed by a hydrogen bond from an acidic OH, its open conformers were searched too, and the lowest was also given outer waters, unless it lay far higher.", "further_searches": "DFT also relaxed a form of [Si(C₆H₆O₇)(OH)₃]⁻ that was taken from a like ion or from a second search, and compared it with outer waters.", "energies": "Final energies are single points by PySCF, in the def2-TZVPD basis with density fitting, in SMD's continuum of water at 25 °C, with SMD18's radii for Br and I and at least 2 Å for each metal. Elements past Kr have def2's scalar-relativistic core potentials, and there is no other relativity, no spin–orbit coupling and no counterpoise correction. The second continuum is C-PCM, with 1.2 times the van der Waals radii (1.32 Å for H, and at least 2.4 Å for metals) and no surface tensions. The values in a vacuum are on the same structures. There most ions with two or more negative charges don't bind their last electrons, which only the basis holds in.", "water": "With outer waters, a water molecule's chemical potential is the step from (H₂O)₁₂ to (H₂O)₁₃, by the means of about 16 searches of each. Without them, it's that of one molecule in the continuum, at 55.34 mol/L.", "properties": "Charges, spins and Wiberg's bond orders are of ωB97M-V's orbitals in SMD, in intrinsic atomic orbitals that are built on the free atoms' Hartree–Fock orbitals. The frontier levels are that calculation's too, where the lowest empty one is often a diffuse state, and the dipole is about the centre of mass.", "tests": "Of 464 species that were searched again with twice the starts, 13 came out over 14 kJ/mol lower with outer waters, which is 2.5 powers of ten in a constant, and 13 as much higher. The largest fall was 25 kJ/mol. Of 925 searches of outer waters on ions that had several, 1 ended over 25 kJ/mol above their middle one, or the lower of two. Such a stray is left out, but wouldn't be noticed in a complex with a ligand, which nearly always has only one. In 189 reactions with no outer waters, ωB97M-V/def2-QZVPPD was 2.9 kJ/mol from the main method on average (4.2% of their free energies' mean size). In 189 reactions with no outer waters, ωB97M-V by Psi4 was 0.9 kJ/mol from the main method on average (1.3% of their free energies' mean size).", "runs": "The runs below include those on rival forms, whose warnings needn't apply to the forms that are used."}, "results": [{"model": "with 12 outer waters", "equation": "[SiO(OH)₃]⁻ + C₆H₈O₇ ⇌ [Si(C₆H₆O₇)(OH)₃]⁻ + H₂O", "known_error": "We found too few measured constants of this sort to check it. As a rough guide, this is the check of our binding constants. Against 553 binding constants that were measured, or follow from measured constants, ωB97M-V's values with 12 outer waters were 2.5 powers of ten off on average (50% of their mean size), with a mean error of +1.8.", "scatter": "Independent searches of one solute's outer waters scatter by about 6 kJ/mol, which here is a standard deviation of about 1.4 in the value.", "log₁₀ K of exchange": {"ωB97M-V": 4.2, "PBE0-D3(BJ)": 4.0, "r²SCAN-D4": 3.1}, "agreement": "The 3 methods agree in sign, and span 1.1, or 26% of ωB97M-V's value. They share the structures and the model of the water, whose errors aren't in that spread."}, {"model": "with no outer waters", "equation": "[SiO(OH)₃]⁻ + C₆H₈O₇ ⇌ [Si(C₆H₆O₇)(OH)₃]⁻ + H₂O", "known_error": "We found too few measured constants of this sort to check it. As a rough guide, this is the check of our binding constants. Against 553 binding constants that were measured, or follow from measured constants, ωB97M-V's values with no outer waters were 9.3 powers of ten off on average (185% of their mean size), with a mean error of +9.3.", "log₁₀ K of exchange": {"ωB97M-V": 11.9, "PBE0-D3(BJ)": 12.9, "r²SCAN-D4": 12.7, "LC-ωPBE-D3(BJ)": 13.1}, "agreement": "The 4 methods agree in sign, and span 1.2, or 10% of ωB97M-V's value. They share the structures and the model of the water, whose errors aren't in that spread.", "in_another_continuum": {"ωB97M-V in C-PCM": 15.0}}], "free_energy's_parts_kJ_per_mol": {"ωB97M-V energy in a vacuum": -217.5, "ωB97M-V SMD solvation": 121.4, "B3LYP-D4 nuclear motion, with spin and symmetry": 28.1, "total with no outer waters": -68.0, "ωB97M-V change to the model with outer waters": 44.2, "total with 12 outer waters": -23.8}, "species": [{"species": "[SiO(OH)₃]⁻", "spin": "singlet", "coordination_number": 4, "shape": "tetrahedral", "bonds_to_the_centre": [{"donor": "O", "B3LYP-D4_lengths_Å": [1.571], "ωB97M-V_bond_orders": [1.11]}, {"donor": "OH", "B3LYP-D4_lengths_Å": [1.67, 1.67, 1.68], "ωB97M-V_bond_orders": [0.67, 0.67, 0.66]}], "ωB97M-V_charges_e": {"Si": 1.86, "OH, on average": -0.54, "O": -1.24}, "most_positive_proton": {"on": "O", "ωB97M-V_charge_e": 0.41, "B3LYP-D4_bond_length_Å": 0.968}, "ωB97M-V_levels_eV": {"highest filled": -9.656, "lowest empty": 0.748}, "ωB97M-V_dipole_D": 3.57, "ωB97M-V_SMD_solvation_energy_kJ_per_mol": -329.1, "B3LYP-D4_zero_point_energy_kJ_per_mol": 117.5, "symmetry_number": 3, "searched": {"relaxations by the learned potential": 264, "constitutions ranked by DFT": 7, "forms that DFT began to relax": 6}, "other_forms": [{"form": "[Si(OH)₅]⁻", "spin": "singlet", "shape": "trigonal bipyramidal", "donors": {"OH": 5}, "free_energy_above_it_with_no_outer_waters_kJ_per_mol": {"ωB97M-V": 16.2, "PBE0-D3(BJ)": 18.6, "r²SCAN-D4": 14.7, "LC-ωPBE-D3(BJ)": 17.8}}], "forms_compared_with_outer_waters": {"about": "Each is from its own search, and as DFT left it. Their free energies are by ωB97M-V and the learned potential's vibrations, and are unsure by about 10 kJ/mol. ", "forms": [{"form": "[SiO(OH)₃]⁻", "spin": "singlet", "shape": "tetrahedral", "donors": {"OH": 3, "O": 1}, "free_energy_kJ_per_mol": 0}, {"form": "[Si(OH)₅]⁻", "spin": "singlet", "shape": "trigonal bipyramidal", "donors": {"OH": 5}, "free_energy_kJ_per_mol": 39}]}, "its_clusters_with_outer_waters": [{"hydrogen_bonds_given_to_the_outer_waters": 3, "hydrogen_bonds_taken_from_them": 6, "ωB97M-V_charge_on_them_e": -0.25, "B3LYP-D4_bonds_to_the_centre_Å": {"O": [1.594], "OH": [1.651, 1.658, 1.659]}, "ωB97M-V_chemical_potential_less_that_with_no_outer_waters_kJ_per_mol": -25.1}, {"hydrogen_bonds_given_to_the_outer_waters": 3, "hydrogen_bonds_taken_from_them": 6, "ωB97M-V_charge_on_them_e": -0.25, "B3LYP-D4_bonds_to_the_centre_Å": {"O": [1.597], "OH": [1.651, 1.655, 1.659]}, "ωB97M-V_chemical_potential_less_that_with_no_outer_waters_kJ_per_mol": -25.3}]}, {"species": "C₆H₈O₇", "spin": "singlet", "the_ligands'_movable_protons_are_on": {"alcohol O": 1, "carboxyl O (like atom 4)": 2, "carboxyl O (like atom 2)": 1}, "most_positive_proton": {"on": "O", "ωB97M-V_charge_e": 0.437, "B3LYP-D4_bond_length_Å": 0.977}, "ωB97M-V_most_negative_donor's_charge_e": -0.63, "ωB97M-V_levels_eV": {"highest filled": -10.718, "lowest empty": 0.805}, "ωB97M-V_dipole_D": 6.27, "ωB97M-V_SMD_solvation_energy_kJ_per_mol": -93.7, "B3LYP-D4_zero_point_energy_kJ_per_mol": 398.0, "symmetry_number": 1, "searched": {"relaxations by the learned potential": 528, "constitutions ranked by DFT": 5, "forms that DFT began to relax": 12}, "other_forms": [{"form": "C₆H₈O₇", "spin": "singlet", "the_ligands'_movable_protons_are_on": {"alcohol O": 1, "carboxyl O (like atom 4)": 2, "carboxyl O (like atom 2)": 1}, "conformation": "closed by a hydrogen bond from an acidic OH to another of its oxygens", "free_energy_above_it_with_no_outer_waters_kJ_per_mol": {"ωB97M-V": 4.2, "PBE0-D3(BJ)": 1.1, "r²SCAN-D4": 2.1, "LC-ωPBE-D3(BJ)": 2.2}}], "forms_compared_with_outer_waters": {"about": "Each is from its own search, and as DFT left it. Their free energies are by ωB97M-V and the learned potential's vibrations, and are unsure by about 10 kJ/mol. ", "forms": [{"form": "C₆H₈O₇", "spin": "singlet", "the_ligands'_movable_protons_are_on": {"alcohol O": 1, "carboxyl O (like atom 4)": 2, "carboxyl O (like atom 2)": 1}, "free_energy_kJ_per_mol": 0}, {"form": "C₆H₈O₇", "spin": "singlet", "the_ligands'_movable_protons_are_on": {"alcohol O": 1, "carboxyl O (like atom 4)": 2, "carboxyl O (like atom 2)": 1}, "conformation": "closed by a hydrogen bond from an acidic OH to another of its oxygens", "free_energy_kJ_per_mol": 3}]}, "its_clusters_with_outer_waters": [{"hydrogen_bonds_given_to_the_outer_waters": 3, "hydrogen_bonds_taken_from_them": 6, "ωB97M-V_charge_on_them_e": 0.13, "ωB97M-V_chemical_potential_less_that_with_no_outer_waters_kJ_per_mol": -11.0}, {"hydrogen_bonds_given_to_the_outer_waters": 3, "hydrogen_bonds_taken_from_them": 5, "ωB97M-V_charge_on_them_e": 0.15, "ωB97M-V_chemical_potential_less_that_with_no_outer_waters_kJ_per_mol": -15.3}, {"hydrogen_bonds_given_to_the_outer_waters": 3, "hydrogen_bonds_taken_from_them": 6, "ωB97M-V_charge_on_them_e": 0.14, "ωB97M-V_chemical_potential_less_that_with_no_outer_waters_kJ_per_mol": -0.6}]}, {"species": "[Si(C₆H₆O₇)(OH)₃]⁻", "spin": "singlet", "coordination_number": 5, "shape": "trigonal bipyramidal", "opposite_each_other": ["OH and carboxyl O (like atom 2) of C₆H₆O₇"], "bonds_to_the_centre": [{"donor": "alcohol O of C₆H₆O₇", "B3LYP-D4_lengths_Å": [1.68], "ωB97M-V_bond_orders": [0.66]}, {"donor": "carboxyl O (like atom 2) of C₆H₆O₇", "B3LYP-D4_lengths_Å": [2.071], "ωB97M-V_bond_orders": [0.3]}, {"donor": "OH", "B3LYP-D4_lengths_Å": [1.659, 1.664, 1.686], "ωB97M-V_bond_orders": [0.71, 0.71, 0.65]}], "ωB97M-V_charges_e": {"Si": 1.88, "C₆H₆O₇": -1.3, "OH, on average": -0.53}, "the_ligands'_movable_protons_are_on": {"carboxyl O (like atom 4)": 2}, "most_positive_proton": {"on": "O", "ωB97M-V_charge_e": 0.43, "B3LYP-D4_bond_length_Å": 0.977}, "ωB97M-V_levels_eV": {"highest filled": -10.174, "lowest empty": 0.772}, "ωB97M-V_dipole_D": 3.66, "ωB97M-V_SMD_solvation_energy_kJ_per_mol": -270.6, "B3LYP-D4_zero_point_energy_kJ_per_mol": 459.4, "symmetry_number": 1, "searched": {"relaxations by the learned potential": 924, "constitutions ranked by DFT": 91, "forms that DFT began to relax": 18}, "other_forms": [{"form": "[Si(C₆H₆O₇)(OH)₃]⁻", "spin": "singlet", "shape": "trigonal bipyramidal", "donors": {"alcohol O of C₆H₆O₇": 1, "carboxyl O (like atom 2) of C₆H₆O₇": 1, "OH": 3}, "the_ligands'_movable_protons_are_on": {"carboxyl O (like atom 4)": 2}, "free_energy_above_it_with_no_outer_waters_kJ_per_mol": {"ωB97M-V": 7.9, "PBE0-D3(BJ)": 9.0, "r²SCAN-D4": 9.9, "LC-ωPBE-D3(BJ)": 6.9}}, {"form": "[Si(C₆H₅O₇)(OH)₂]⁻", "spin": "singlet", "shape": "tetrahedral", "donors": {"alcohol O of C₆H₅O₇": 1, "carboxyl O (like atom 4) of C₆H₅O₇": 1, "OH": 2}, "the_ligands'_movable_protons_are_on": {"carboxyl O (like atom 4)": 1}, "free_energy_above_it_with_no_outer_waters_kJ_per_mol": {"ωB97M-V": 12.0, "PBE0-D3(BJ)": 8.2, "r²SCAN-D4": 11.1, "LC-ωPBE-D3(BJ)": 9.3}}, {"form": "[Si(C₆H₅O₇)(OH)₂]⁻", "spin": "singlet", "shape": "square pyramidal", "donors": {"alcohol O of C₆H₅O₇": 1, "carboxyl O (like atom 4) of C₆H₅O₇": 1, "carboxyl O (like atom 2) of C₆H₅O₇": 1, "OH": 2}, "the_ligands'_movable_protons_are_on": {"carboxyl O (like atom 4)": 1}, "free_energy_above_it_with_no_outer_waters_kJ_per_mol": {"ωB97M-V": 18.4, "PBE0-D3(BJ)": 15.3, "r²SCAN-D4": 20.2, "LC-ωPBE-D3(BJ)": 14.1}}], "B3LYP-D4_harmonic_wavenumbers_cm⁻¹": "18 47 58 68 90 102 125 133 154 169 215 227 252 273 302 335 355 374 380 394 410 419 423 484 500 540 597 604 622 658 692 715 740 752 804 832 845 864 909 913 918 920 933 946 978 998 1090 1134 1148 1184 1228 1284 1311 1317 1340 1391 1408 1435 1440 1494 1646 1738 1751 2776 3058 3085 3144 3154 3686 3818 3832 3837", "B3LYP-D4_atoms_Å": "Si 0.000 0.000 0.000; O 0.117 0.612 -1.561; C 1.219 0.409 -2.418; C 0.708 -0.221 -3.730; C -0.063 -1.491 -3.475; O 0.402 -2.466 -2.911; O -1.316 -1.452 -3.929; C 1.862 1.792 -2.689; C 2.899 1.927 -3.795; O 3.819 0.989 -3.925; O 2.916 2.907 -4.528; C 2.206 -0.512 -1.671; O 1.804 -0.872 -0.525; O 3.309 -0.810 -2.175; H 0.078 0.512 -4.249; H 1.556 -0.479 -4.383; H 2.342 2.144 -1.760; H 1.049 2.490 -2.923; O -1.502 0.680 0.352; O 0.875 0.770 1.188; O -0.525 -1.552 0.258; H -1.759 -2.304 -3.748; H 3.684 0.221 -3.269; H -1.538 1.643 0.290; H 1.823 0.578 1.191; H 0.135 -2.238 0.085", "forms_compared_with_outer_waters": {"about": "Each is from its own search, and as DFT left it. Their free energies are by ωB97M-V and B3LYP-D4's vibrations, since the learned potential's were in doubt here.", "forms": [{"form": "[Si(C₆H₆O₇)(OH)₃]⁻", "spin": "singlet", "shape": "tetrahedral", "donors": {"alcohol O of C₆H₆O₇": 1, "OH": 3}, "the_ligands'_movable_protons_are_on": {"carboxyl O (like atom 4)": 2}, "free_energy_kJ_per_mol": 0}, {"form": "[Si(C₆H₆O₇)(OH)₃]⁻", "spin": "singlet", "shape": "trigonal bipyramidal", "donors": {"alcohol O of C₆H₆O₇": 1, "carboxyl O (like atom 2) of C₆H₆O₇": 1, "OH": 3}, "the_ligands'_movable_protons_are_on": {"carboxyl O (like atom 4)": 2}, "free_energy_kJ_per_mol": 1}]}, "its_clusters_with_outer_waters": [{"its_form_in_this_cluster": {"form": "[Si(C₆H₆O₇)(OH)₃]⁻", "spin": "singlet", "shape": "tetrahedral", "donors": {"alcohol O of C₆H₆O₇": 1, "OH": 3}, "the_ligands'_movable_protons_are_on": {"carboxyl O (like atom 4)": 2}}, "hydrogen_bonds_given_to_the_outer_waters": 4, "hydrogen_bonds_taken_from_them": 8, "ωB97M-V_charge_on_them_e": -0.13, "B3LYP-D4_bonds_to_the_centre_Å": {"alcohol O of C₆H₆O₇": [1.666], "OH": [1.631, 1.633, 1.653]}, "ωB97M-V_chemical_potential_less_that_with_no_outer_waters_kJ_per_mol": 1.0}], "the_first_cluster's_B3LYP-D4_atoms_Å": "Si 0.000 0.000 0.000; O 0.049 0.912 -1.394; C 0.946 0.991 -2.489; C 0.152 0.648 -3.774; C -0.401 -0.757 -3.716; O 0.327 -1.735 -3.881; O -1.684 -0.842 -3.458; C 1.468 2.450 -2.531; C 2.167 2.954 -3.782; O 3.077 2.200 -4.355; O 1.919 4.072 -4.229; C 2.107 -0.009 -2.276; O 1.979 -0.798 -1.320; O 3.094 0.037 -3.067; H -0.659 1.379 -3.880; H 0.815 0.711 -4.647; H 2.169 2.594 -1.691; H 0.614 3.115 -2.360; O -1.382 0.579 0.698; O 1.171 0.352 1.079; O -0.399 -1.575 -0.163; H -2.023 -1.815 -3.309; H 3.153 1.286 -3.885; H -1.478 1.553 0.850; H 2.077 -0.040 1.038; H 0.262 -2.294 -0.349; O 3.716 -0.635 1.326; H 3.818 -0.960 2.234; H 3.872 -1.420 0.753; O 1.076 -3.782 -0.566; H 0.760 -4.060 -1.456; H 2.036 -3.622 -0.661; O -1.832 3.246 0.905; H -2.041 3.246 -0.065; H -2.674 3.419 1.351; O -2.023 2.848 -1.772; H -1.291 2.208 -1.657; H -2.769 2.272 -2.062; O -3.912 -0.137 0.010; H -3.008 0.140 0.308; H -4.526 0.186 0.687; O -2.896 -2.712 -0.287; H -1.986 -2.346 -0.180; H -3.457 -1.916 -0.161; O -0.081 -4.288 -3.035; H 0.104 -3.407 -3.441; H 0.251 -4.947 -3.663; O 3.722 -2.656 -0.614; H 4.415 -2.612 -1.306; H 3.082 -1.964 -0.930; O -2.622 -3.153 -2.944; H -2.801 -3.044 -1.970; H -1.852 -3.761 -2.988; O 3.419 5.007 -6.393; H 3.125 5.921 -6.520; H 2.888 4.678 -5.632; O -3.831 0.897 -2.554; H -3.123 0.346 -2.940; H -3.961 0.521 -1.653; O 5.151 -1.839 -2.916; H 4.443 -1.153 -2.968; H 5.967 -1.341 -2.763"}], "run_times": ["a search by a learned potential (OrbMol-v2, with a cheap continuum), with single points by B3LYP-D4 in C-PCM water in PySCF, 2 runs (3 to 11 atoms): 18 to 79 s each on 8 vCPUs (AMD EPYC).", "relaxation of the likeliest forms by B3LYP-D4 in C-PCM water, in PySCF, 2 runs (3 to 11 atoms): 17 to 200 s each on 4 vCPUs (AMD EPYC).", "a search by a learned potential (OrbMol-v2, with a cheap continuum), with single points and forces by B3LYP-D4 in C-PCM water in PySCF (14 atoms): 115 s on 8 vCPUs (AMD EPYC).", "vibrations by B3LYP-D4 in C-PCM water, in PySCF, 3 runs (3 to 11 atoms): 5 to 208 s each on 4 vCPUs (AMD EPYC).", "def2-TZVPD single points in PySCF, in four functionals in SMD water, and in ωB97M-V also in C-PCM and a vacuum, 11 runs (3 to 21 atoms): 11 to 1,113 s each on 4 vCPUs (AMD EPYC, Intel Xeon).", "a search for forms with more bound waters by a learned potential (OrbMol-v2, with a cheap continuum), with single points by B3LYP-D4 in C-PCM water in PySCF, 2 runs (14 to 29 atoms): 29 to 125 s each on 8 vCPUs (AMD EPYC).", "a search of outer waters by a learned potential (OrbMol-v2, with a cheap continuum), 12 runs (44 to 62 atoms): 712 to 1,536 s each on 32 vCPUs (AMD EPYC, Intel Xeon).", "relaxation with outer waters by B3LYP-D4 in C-PCM water, in PySCF, 10 runs (44 to 57 atoms): 468 to 1,266 s each on 16 vCPUs (AMD EPYC, Intel Xeon).", "def2-TZVPD single points in PySCF, in three functionals in SMD water, 4 runs (44 to 47 atoms): 587 to 784 s each on 16 vCPUs (AMD EPYC, Intel Xeon).", "vibrations with outer waters by B3LYP-D4 in C-PCM water, in PySCF, 19 runs (44 to 62 atoms): 1,438 to 3,808 s each on 32 vCPUs (AMD EPYC, Intel Xeon).", "a search by a learned potential (OrbMol-v2, with a cheap continuum), with single points by B3LYP-D4 in C-PCM water in PySCF, 2 runs (21 to 32 atoms): 308 to 620 s each on 16 vCPUs (AMD EPYC, Intel Xeon).", "relaxation of the likeliest forms by B3LYP-D4 in C-PCM water, in PySCF, 2 runs (21 atoms): 449 to 549 s each on 8 vCPUs (AMD EPYC).", "a search by a learned potential (OrbMol-v2, with a cheap continuum), with single points and forces by B3LYP-D4 in C-PCM water in PySCF, 3 runs (21 to 32 atoms): 368 to 1,012 s each on 16 vCPUs (AMD EPYC).", "vibrations by B3LYP-D4 in C-PCM water, in PySCF, 6 runs (21 to 26 atoms): 385 to 1,245 s each on 16 vCPUs (AMD EPYC, Intel Xeon).", "def2-TZVPD single points in PySCF, in three functionals in SMD water, 8 runs (57 to 62 atoms): 830 to 1,260 s each on 32 vCPUs (AMD EPYC, Intel Xeon).", "relaxation of the likeliest forms by B3LYP-D4 in C-PCM water, in PySCF, 4 runs (26 to 29 atoms): 87 to 569 s each on 16 vCPUs (AMD EPYC, Intel Xeon).", "def2-TZVPD single points in PySCF, in four functionals in SMD water, and in ωB97M-V also in C-PCM and a vacuum, 9 runs (23 to 26 atoms): 610 to 899 s each on 8 vCPUs (AMD EPYC, Intel Xeon).", "relaxation with outer waters by B3LYP-D4 in C-PCM water, in PySCF, 2 runs (62 atoms): 831 to 881 s each on 32 vCPUs (Intel Xeon)."]}